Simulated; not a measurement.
{"formula": "Cu2HgSiSe2S2", "space_group": "Fmm2", "property": "Seebeck coefficient against doping and temperature", "of": {"carriers": "holes"}, "method": {"name": "Boltzmann equation at a constant relaxation time, on HSE06's bands with spin–orbit coupling, as our own script fitted them to its levels and r²SCAN's", "program": "The DFT code and BoltzTraP2 26.3.1", "known_error": "In our tests on 16 doped crystals with gaps under 1 eV in r²SCAN, it missed 66 measured coefficients by 20 μV/K in the median, and nine in ten by under 70."}, "notes": ["BoltzTraP2 interpolated the bands from 371 k-points that symmetry leaves distinct, and misses further points near the edges by about 2 meV.", "Each mass is that of one parabolic band with as many holes and the same conductivity or Seebeck coefficient.", "The values without an axis are for grains of all orientations side by side.", "While one sign of carrier conducts, the coefficient depends on how the relaxation time changes with energy, and not on its length. The second set of values has scattering in proportion to the density of states, which in doped crystals missed measurements by more, nearly always falling short, and sometimes had the wrong sign.", "Doping only moves the Fermi level in the static crystal's bands, which is crude at 10²¹ per cm³. Phonon drag and polarons are left out, and whether the crystal can be so doped or so heated isn't calculated.", "The remaining notes are on the crystal's structure and ground state.", "r²SCAN puts Cu's and Ag's filled d levels too high, so such a compound's gap is typically 0.6 to 1.1 eV too narrow, and can close."], "caution": "Some of these results are doubtful; see the notes after them.", "values": {"net_doping_per_cm3": [1e+18, 1e+19, 1e+20, 1e+21], "seebeck_coefficient_microvolt_per_K": {"300 K": [580, 385, 204, 87], "600 K": [709, 511, 318, 156], "900 K": [773, 578, 382, 199]}, "seebeck_coefficient_with_scattering_by_density_of_states_microvolt_per_K": {"300 K": [473, 281, 121, 15], "600 K": [600, 403, 214, 65], "900 K": [564, 477, 284, 116]}, "seebeck_coefficient_by_axis_microvolt_per_K": {"a": {"300 K": [595, 400, 222, 111], "600 K": [739, 541, 347, 178], "900 K": [793, 597, 400, 210]}, "b": {"300 K": [568, 372, 190, 76], "600 K": [693, 495, 303, 149], "900 K": [766, 571, 376, 198]}, "c": {"300 K": [583, 387, 204, 71], "600 K": [694, 496, 302, 135], "900 K": [756, 561, 364, 182]}}, "conductivity_over_relaxation_time_1e18_per_ohm_m_s": {"300 K": [0.036, 0.36, 3.5, 30], "600 K": [0.031, 0.31, 3.0, 26], "900 K": [0.026, 0.26, 2.5, 23]}, "conductivity_over_relaxation_time_by_axis_1e18_per_ohm_m_s": {"a": {"300 K": [0.029, 0.3, 3.0, 33], "600 K": [0.031, 0.31, 3.1, 31], "900 K": [0.029, 0.29, 2.9, 28]}, "b": {"300 K": [0.042, 0.42, 4.1, 29], "600 K": [0.032, 0.32, 3.1, 25], "900 K": [0.025, 0.25, 2.5, 22]}, "c": {"300 K": [0.035, 0.35, 3.6, 28], "600 K": [0.029, 0.29, 2.8, 23], "900 K": [0.022, 0.22, 2.2, 19]}}, "undoped_seebeck_coefficient_microvolt_per_K": {"900 K": -455}, "undoped_seebeck_coefficient_with_scattering_by_density_of_states_microvolt_per_K": {"900 K": -699}, "undoped_seebeck_coefficient_by_axis_microvolt_per_K": {"a": {"900 K": -430}, "b": {"900 K": -514}, "c": {"900 K": -397}}, "undoped_conductivity_over_relaxation_time_1e18_per_ohm_m_s": {"900 K": 0.0026}, "undoped_conductivity_over_relaxation_time_by_axis_1e18_per_ohm_m_s": {"a": {"900 K": 0.0027}, "b": {"900 K": 0.0032}, "c": {"900 K": 0.002}}, "undoped_carriers_of_each_sign_per_cm3": {"900 K": 1.8e+16}, "fermi_level_below_the_valence_band_top_eV": {"300 K": [-0.09, -0.03, 0.04, 0.16], "600 K": [-0.27, -0.15, -0.03, 0.13], "900 K": [-0.48, -0.3, -0.12, 0.08]}, "conductivity_mass_in_electron_masses": {"300 K": [0.79, 0.79, 0.79, 0.94], "600 K": [0.92, 0.92, 0.93, 1.1], "900 K": [1.1, 1.1, 1.1, 1.2]}, "seebeck_mass_in_electron_masses": {"300 K": [2.0, 2.0, 2.1, 3.1], "600 K": [2.6, 2.7, 2.7, 3.2], "900 K": [3.0, 3.0, 3.0, 3.2]}, "highest_power_factor_over_relaxation_time_1e10_W_per_m_K2_s": {"300 K": 23, "600 K": 65, "900 K": 91}, "doping_at_that_power_factor_per_cm3": {"300 K": 1e+21, "600 K": 1e+21, "900 K": 1e+21}, "seebeck_coefficient_at_that_power_factor_microvolt_per_K": {"300 K": 87, "600 K": 156, "900 K": 199}, "with_a_coefficient_of_at_least_100_microvolt_per_K": {"highest_power_factor_over_relaxation_time_1e10_W_per_m_K2_s": {"300 K": 21}, "doping_at_that_power_factor_per_cm3": {"300 K": 7e+20}, "seebeck_coefficient_at_that_power_factor_microvolt_per_K": {"300 K": 100}}, "gap_of_these_bands_eV": 1.3}, "structure": {"cell": {"a": 7.92, "b": 7.962, "c": 10.574}, "sites": [["Cu", "8b", 0.25, 0.25, 0], ["Hg", "4a", 0, 0, 0.2376], ["Si", "4a", 0, 0, 0.7272], ["Se", "8c", 0, 0.2195, 0.8681], ["S", "8d", 0.2167, 0, 0.6043]], "relaxed_in": "r²SCAN", "starting_structure": "a calculated one from the Open Quantum Materials Database"}, "ground_state": {"method": "r²SCAN", "program": "dft", "energy_above_hull_meV_per_atom": 23, "magnetic_order": "none"}, "notes_on_the_results": {"notes": ["The bands are r²SCAN's, corrected by a fit to HSE06's own levels at 52 k-points. Near the edges the fit misses a point that is left out of it by about 11 meV, on average.", "The bands have a gap of 1.30 eV, against a gap of 0.53 eV in r²SCAN with spin–orbit coupling.", "Within 0.3 eV of their top, the valence bands have maxima at Γ (one valley), at a point near k = (0.06, 0, 0) (one valley, in one spin–orbit branch, 0.02 eV lower), at the zone-boundary point k = (0, 1, 0) (one valley, 0.14 eV lower), at the zone-boundary point k = (1, 0, 0) (one valley, 0.17 eV lower) and further off at other points. Here k is in the reciprocal axes of the conventional cell. Near the valence band's top the fit misses one of HSE06's own levels by 27 meV, so a valley there may be only the fit's, and the holes' masses and coefficients may be well off. Valleys with a barrier of under 15 meV between them count as one. Where the coupling parts the spins, a valley that is named for a point may lie beside it.", "At 900 K and light doping, the undoped crystal's own electrons and holes shrink the second set's values, which then hang on the gap.", "The undoped values hang on the gap, and the coefficient above all on the assumption that electrons and holes have the same relaxation time. At 900 K they hold only for a perfect crystal, since a real one's defects can outnumber so few carriers. At 300 and 600 K the gap is too wide for the sums to give them.", "The highest power factor is sought among the dopings of 10¹⁷ to 10²¹ per cm³ that give the coefficient the carriers' own sign, and leave the Fermi level within 0.5 eV of the gap. At 300, 600 and 900 K it is still rising at one of those limits. At 300 K its coefficient is under 100 μV/K in size, so the carriers' own conduction of heat would leave a poor thermoelectric."]}, "run_times": {"this_property": ["r²SCAN+SOC single point with band energies, 9 runs (8 atoms, 5×5×5 k-mesh): from 15 s (bands at 8 k-points) to 36 s (bands at 87 k-points) on 16 vCPUs, summing to 4.0 min.", "Gaussian-process model of a hybrid's correction to the bands, 4 runs: 3 to 4 s each on 4 vCPUs (Intel Xeon), summing to 15 s.", "HSE06+SOC single point with band energies, 3 runs (8 atoms, 3×3×3 k-mesh, light settings): from 2.0 min (bands at 13 k-points) to 3.1 min (bands at 18 k-points) on 16 vCPUs (AMD EPYC), summing to 7.5 min.", "BoltzTraP2, band interpolation and Boltzmann transport (8 atoms, 10 bands, 371 irreducible k-points): 18 s on 4 vCPUs (Intel Xeon).", "BoltzTraP2, band interpolation and search for valleys (8 atoms, 10 bands, 371 irreducible k-points): 23 s on 4 vCPUs (Intel Xeon).", "Together these used 3.1 vCPU-hours."]}}